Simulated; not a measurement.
{"formula": "Mg3WO6", "space_group": "R-3", "property": "point defect", "of": {"defect": "O vacancy", "site": ["O", "18f", 0.0248, 0.1979, 0.3974]}, "method": {"name": "HSE06 supercell at one k-point, with the atoms held where r²SCAN left them after a search in PBEsol, and corrected for its size", "program": "VASP 6.6.1, with our DFT code for the band gap and the permittivities, and pydefect 0.10.1 for the correction", "known_error": "Seven anion vacancies' levels were 0.5 eV from measured ones on average."}, "notes": ["In such a compound of W, HSE06's gap may be too wide as well as too narrow, and the levels' depths err with it.", "The remaining notes are on the crystal's structure and ground state.", "In a wide-gap oxide of Ti, V, Nb, Ta, Mo or W, the gap in r²SCAN is typically 0 to 15% below the measured edge of absorption, by our tests.", "With spin–orbit coupling a gap in r²SCAN is usually too narrow, so it needn't be nearer the real one than the gap without."], "caution": "Some of these results are doubtful; see the notes after them.", "structure": {"cell": {"a": 8.619, "c": 10.155}, "sites": [["Mg", "18f", 0.0423, 0.2698, 0.2075], ["W", "3a", 0, 0, 0], ["W", "3b", 0, 0, 0.5], ["O", "18f", 0.0211, 0.1862, 0.8859], ["O", "18f", 0.0248, 0.1979, 0.3974]], "relaxed_in": "r²SCAN", "starting_structure": "a calculated one from the Alexandria database"}, "values": {"host_band_gap_eV": 4.81, "stable_charges": [2, 1, 0], "further_charges_may_be_stable": true, "transition_levels": [{"charges": "+2/+1", "above_valence_band_eV": 3.81, "below_conduction_band_eV": 1.0}, {"charges": "+1/0", "above_valence_band_eV": 4.21, "below_conduction_band_eV": 0.6}]}, "ground_state": {"method": "r²SCAN", "program": "our DFT code", "energy_above_hull_meV_per_atom": 33, "magnetic_order": "none"}, "notes_on_the_results": {"notes": ["Charges from +2 to 0 were calculated, in a supercell of 80 atoms whose images lie 10.2 Å apart. There, at one mean-value k-point, away from Γ, VASP relaxed seven defect structures with PBEsol, and then, with r²SCAN, the best at each charge that the defect held. A relaxation stops, often at its first step in the second functional, once it is predicted to gain under 4 meV more in the first or 8 meV in the second, and that gain is counted. One that runs out of steps may have up to 50 meV left. The size correction (after Kumagai and Oba) uses a static permittivity of 15 to 22 by axis. Of two sites it is on the one that is lowest at a charge of +2, by 0.42 eV in PBEsol. Its other charges were started only there, and on another site its levels may differ.", "VASP then ran HSE06 on three of the defect's structures and on the perfect cell, with the atoms held. Those are the states that were stable in r²SCAN or might become so, and the hybrid hasn't tested any other charge. The valence-band top is the perfect cell's highest level, moved by r²SCAN's step from its k-point to the true top, and the gap of 4.8 eV is HSE06's by our DFT code. These values leave out spin–orbit coupling, which narrows the ground state's gap by 0.10 eV.", "As the Fermi level rises through the gap, the defect's charge goes from +2 to +1, then 0. (+2/+1) lies 3.81 eV above the valence-band top and 1.00 eV below the conduction-band bottom. (+1/0) lies 4.21 eV above the valence-band top and 0.60 eV below the conduction-band bottom. No negative state was found to be stable in the gap.", "Counting from the valence-band top, the study from r²SCAN's energies, in the same gap, has (+2/+1) at 3.79 eV; (+1/0) at 4.16 eV.", "At a charge of +2, its nearest W (at first 1.92 Å away) moves about 0.2 Å outwards, and its 3 nearest Mg (at first 2.01 to 2.22 Å away) move about 0.25 Å outwards. At a charge of +1, with one unpaired electron and 73% of the atoms' spin on one W, its nearest W (at first 1.92 Å away) moves about 0.2 Å outwards, and its 3 nearest Mg (at first 2.01 to 2.22 Å away) move about 0.2 Å outwards. At a charge of 0, its nearest W (at first 1.92 Å away) moves about 0.1 Å outwards, and its 3 nearest Mg (at first 2.01 to 2.22 Å away) move about 0.15 Å outwards.", "At a charge of +1, HSE06 leaves a force of 0.7 eV/Å, net of any in the perfect cell, on an atom, so that state might gain up to some tenths of an eV by relaxing.", "No run was made at a negative charge, since the search stops where PBEsol shows no level of the defect's own for more electrons, so such a state isn't ruled out."]}, "run_times": {"this_property": ["Our DFT code, r²SCAN single point (20 atoms, 54 k-points): 12 s on 4 vCPUs (AMD EPYC).", "Our DFT code, HSE06 single point with band energies (20 atoms, 3×3×3 k-mesh, bands at 5 k-points): 60 s on 16 vCPUs (AMD EPYC).", "Our DFT code, r²SCAN single point with band energies (20 atoms, 108 k-points, bands at 4 k-points): 12 s on 4 vCPUs (AMD EPYC).", "Our DFT code, r²SCAN DFPT Γ-point phonons, permittivity and Born charges with their ground state (20 atoms, 54 k-points, further k-points of its own for the field's response): 34 s on 16 vCPUs (AMD EPYC).", "pydefect, finite-size charge corrections, 9 runs: 2 to 3 s each on 4 vCPUs, summing to 22 s.", "Its runs, timed or not, include those on the perfect crystal, and the semilocal search for the defect's structures."]}}